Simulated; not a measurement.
{"formula": "TiPd4Cu", "space_group": "C2/m", "property": "orbital make-up of the electronic states", "method": {"name": "r²SCAN, with Löwdin's projections of the states", "program": "our DFT code", "known_error": "In our tests on 61 crystals, our DFT code and VASP agreed within 0.05 eV on a centre and 1 point on a share nine times in ten, but another choice of orbitals often changes a share by 10 to 60% of itself, and typically moves a centre by 0.1 eV, or by 0.3 for an early metal's d and 0.7 for a metal's p."}, "notes": ["Our DFT code projects the states on free atoms' orbitals, made orthogonal by Löwdin's method, and our own script averages over energy, so counts and shares are approximate.", "A shell's centre is the mean energy of the middle 80% of its filled states, over all its element's atoms, and its marks are the means around their 10% and 90% points. Its count includes its share of the bonds, so a formally empty shell has one too.", "Energies are from the Fermi level, and states are counted down to −12 eV, or −17 for Ti 3d. A shell may have gaps between its marks, so its centre is a mean and needn't be a level. Weight in a distant band can pull a mark far out, and the centre too.", "Densities of states are of both spins, and are converged to about 5%, except beside narrow peaks and in dips. Those at the Fermi level are averaged over about 0.1 eV, so beside a steep edge they take in its tail.", "The rest of the states lies in shells that aren't named, such as most elements' outer s, or in no orbital, as between the atoms. Most metals' empty p shells aren't projected on, so their neighbours' counts and shares take in part of that weight."], "values": {"filled_shells": {"Ti 3d": {"electrons_per_atom": 2.6, "centre_eV": -2.67, "lower_mark_eV": -4.9, "upper_mark_eV": -0.4}, "Pd 4d": {"electrons_per_atom": 9.3, "centre_eV": -3.06, "lower_mark_eV": -4.9, "upper_mark_eV": -1.1}, "Cu 3d": {"electrons_per_atom": 9.7, "centre_eV": -2.55, "lower_mark_eV": -4.2, "upper_mark_eV": -1.3}}, "states_at_the_fermi_level_per_eV_per_atom": 0.42, "mean_states_per_eV_per_atom_in_ranges_from_the_fermi_level": {"−1.5 to 0 eV": 1.05, "−0.3 to 0 eV": 0.49, "0 to 0.3 eV": 0.43, "0 to 1.5 eV": 0.7}, "shares_at_the_fermi_level_percent": {"Pd 4d": 34, "Ti 3d": 32, "Cu 3d": 5, "the rest": 30}, "states_at_the_fermi_level_per_eV_per_atom_of_its_element": {"Ti 3d": 0.8, "Pd 4d": 0.21, "Cu 3d": 0.11}}, "structure": {"cell": {"a": 9.186, "b": 3.555, "c": 5.584, "beta": 108.55}, "sites": [["Ti", "2a", 0, 0, 0], ["Pd", "4i", 0.3421, 0, 0.174], ["Pd", "4i", 0.3439, 0, 0.6723], ["Cu", "2c", 0, 0, 0.5]], "relaxed_in": "r²SCAN", "starting_structure": "a calculated one from the Alexandria database"}, "ground_state": {"method": "r²SCAN", "program": "our DFT code", "energy_above_hull_meV_per_atom": 42, "magnetic_order": "none"}, "notes_on_the_results": {"notes": ["Within 1.5 eV of the Fermi level the density of states, per eV and atom and averaged over about 0.1 eV, is highest (1.71) at the lower end of that range. Within 1.5 eV of the Fermi level it is lowest (0.41) at +0.05 eV."]}, "run_times": {"this_property": ["Our DFT code, r²SCAN single point with density of states (6 atoms, 847 k-points, 5,200-point k-mesh for the density of states): 36 s on 16 vCPUs (AMD EPYC)."]}}